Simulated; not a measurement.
{"formula": "BiNbO4", "space_group": "Pnna", "property": "the electronic and static permittivities, Born charges and optical vibrations at Γ", "method": {"name": "the dielectric response, starting from the crystal as relaxed in r²SCAN", "program": "our DFT code", "run_in": "r²SCAN", "as_run": ["Our DFT code calculated the response to a field and the vibrations at Γ by perturbation theory in r²SCAN, for the relaxed crystal."], "by_quantity": ["birefringence: r²SCAN, of the electrons alone, at long wavelengths; in size", "refractive index: r²SCAN, of the electrons alone, at long wavelengths"], "in_general": "Perturbation theory gives the electronic permittivity and, except in most magnets, the Born charges. Where it can't take the ground state's functional, another stands in. Harmonic vibrations give the ions' part. Against measurements, r²SCAN's electronic permittivity was typically 5% off (HSE06's 2%), at worst 31% high or 66% low, and the top frequency 3%. Across 120 crystals, r²SCAN's static permittivity was typically 4% off below 20, and 21% above. Our DFT code gives the electrons' response and force constants. A repeat uses VASP. Our own scripts take slopes where runs give only forces or Berry phases, impose symmetry and sum rules, find the modes, and apply Gonze and Lee's formulas."}, "notes": ["Our DFT code calculated the response to a field and the vibrations at Γ by perturbation theory in r²SCAN, for the relaxed crystal."], "caution": "Some of these results are doubtful; see the notes after them.", "values": {"electronic_permittivity": 5.54, "static_permittivity": null, "refractive_index": 2.354, "birefringence": 0.081, "lowest_optical_vibration_at_Γ_in_cm⁻¹": 19, "highest_vibration_at_Γ_without_the_longitudinal_shift_in_cm⁻¹": 882, "highest_vibration_at_Γ_with_the_longitudinal_shift_in_cm⁻¹": 882}, "structure": {"cell": {"a": 5.71, "b": 11.728, "c": 5.016}, "sites": [["Bi", "4c", 0.25, 0, 0.2183], ["Nb", "4d", 0.6511, 0.25, 0.25], ["O", "8e", 0.0826, 0.0985, 0.914], ["O", "8e", 0.1429, 0.6943, 0.0041]], "relaxed_in": "r²SCAN", "starting_structure": "a measured one from the Crystallography Open Database"}, "notes_on_the_results": {"notes": ["Electronic permittivity ε∞, with the ions held: 5.38 along a, 5.76 along b and 5.49 along c, with a mean of 5.54. Well below the gap and above the vibrations, the mean gives a refractive index of 2.354, and the birefringence is 0.081.", "Born charges in e, as means over directions: Bi +4.46 (principal values +3.93, +4.24 and +5.22), Nb +7.21, O1 −2.89 (principal values −4.77, −2.87 and −1.03), O2 −2.95 (principal values −5.47, −2.14 and −1.24).", "The static permittivity is too unsure to count as a result. A polar vibration, at 19 cm⁻¹, is too near zero to tell whether the crystal would distort, since for such a vibration a real frequency under 21 cm⁻¹ can't be told from an imaginary one. As calculated, the static permittivity would be 22.3 along a, 174 along b and 28.3 along c, with a mean of 74.9. The polar vibrations' mean frequency, weighted by what each adds and taken over inverse squares, is only roughly 27 cm⁻¹.", "Optical vibrations at Γ, without the longitudinal shift, run from 19 to 882 cm⁻¹, and number 69. The lowest one's kinetic energy is 64% Bi and 35% O, and the highest one's 97% O. With the field that a long polar wave brings, the polar vibrations reach 789 cm⁻¹ at most, so the highest frequency is still the 882 of one that isn't polar."], "on_the_method": {"caveats": ["The static permittivity is too unsure to count as a result. A polar vibration, at 19 cm⁻¹, is too near zero to tell whether the crystal would distort, since for such a vibration a real frequency under 21 cm⁻¹ can't be told from an imaginary one."]}}, "run_times": {"this_calculation": ["Our DFT code, r²SCAN DFPT Γ-point phonons, permittivity and Born charges with their ground state (24 atoms, 24 k-points, 24-point k-mesh for the density and further k-points of its own for the field's response): 48 s on 16 vCPUs (AMD EPYC).", "Our DFT code, r²SCAN DFPT Γ-point phonons with their ground state (24 atoms, 120 k-points): 2.2 min on 16 vCPUs (AMD EPYC).", "Together these used 49 vCPU-minutes."]}}